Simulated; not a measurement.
{"formula": "Ag3NbSe2S2", "space_group": "Cmm2", "property": "point defect", "of": {"defect": "Se vacancy"}, "method": {"name": "HSE06 supercell at one k-point, with the atoms held where r²SCAN+rVV10 left them after a search in PBEsol, and corrected for its size", "program": "VASP 6.6.1, with our DFT code for the band gap and the permittivities, and pydefect 0.10.1 for the correction", "known_error": "Seven anion vacancies' levels were 0.5 eV from measured ones on average."}, "notes": ["Charges from +2 to −2 were calculated, in a supercell of 48 atoms whose images lie 10.7 Å apart. There, at one mean-value k-point, away from Γ, VASP relaxed eleven defect structures with PBEsol, and then, with r²SCAN+rVV10, the best at each charge that the defect held. A relaxation stops, often at its first step in the second functional, once it is predicted to gain under 4 meV more in the first or 8 meV in the second, and that gain is counted. One that runs out of steps may have up to 50 meV left. The size correction (after Kumagai and Oba) uses a static permittivity of 5.5 to 5.7 by axis.", "Only the nearest neighbours are listed, so longer bonds may be left out.", "The remaining notes are on the crystal's structure and ground state.", "r²SCAN+rVV10 puts Cu's and Ag's filled d levels too high, so such a compound's gap is typically 0.6 to 1.1 eV too narrow, and can close."], "caution": "Some of these results are doubtful; see the notes after them.", "values": {"host_band_gap_eV": 2.28, "stable_charges": [0, -1], "transition_levels": [{"charges": "0/-1", "above_valence_band_eV": 2.25, "below_conduction_band_eV": 0.03}]}, "structure": {"cell": {"a": 8.347, "b": 8.773, "c": 6.051}, "sites": [["Ag", "2a", 0, 0, 0], ["Ag", "4c", 0.25, 0.25, 0.4981], ["Nb", "2a", 0, 0, 0.4995], ["Se", "4d", 0.2452, 0, 0.7348], ["S", "4e", 0, 0.2163, 0.2748]], "relaxed_in": "r²SCAN+rVV10", "starting_structure": "a calculated one from the Open Quantum Materials Database"}, "ground_state": {"method": "r²SCAN+rVV10", "program": "our DFT code", "energy_above_hull_meV_per_atom": 60, "magnetic_order": "none"}, "notes_on_the_results": {"notes": ["VASP then ran HSE06 on four of the defect's structures and on the perfect cell, with the atoms held. Those are the states that were stable in r²SCAN or might become so, and the hybrid hasn't tested any other charge. The valence-band top is the perfect cell's highest level, moved by r²SCAN's step from its k-point to the true top, and the gap of 2.3 eV is HSE06's by our DFT code.", "As the Fermi level rises through the gap, the defect's charge goes from 0 to −1. (0/−1) lies 2.25 eV above the valence-band top and 0.03 eV below the conduction-band bottom. No positive state was found to be stable in the gap (though the crossing (+1/0) lies only 0.14 eV inside the valence band).", "Counting from the valence-band top, the study from r²SCAN+rVV10's energies, in the same gap, has (0/−1) at 2.08 eV.", "At a charge of 0, its nearest Nb (at first 2.49 Å away) moves about 0.15 Å outwards, and its 3 nearest Ag (at first 2.61 Å away) move about 0.85 Å inwards. At a charge of −1, with one unpaired electron and 59% of the atoms' spin on one Nb, one Ag atom nearby moves 1.0 Å towards the site, and then has 2 S at 2.69 to 2.77 Å, 2 Ag at 2.82 to 2.95 Å, 1 Nb at 2.86 Å and 1 Se at 2.97 Å, while 2 other Ag atoms move 0.8 Å towards the site.", "The level (0/−1) lies so near the conduction-band bottom that the charge −1 may not be stable."]}, "run_times": {"this_property": ["Our DFT code, r²SCAN single point, 2 runs (8 atoms): 8 s (48 k-points) and 15 s (180 k-points) on 4 vCPUs (AMD EPYC).", "Our DFT code, r²SCAN single point with band energies, 3 runs (8 atoms, 48 k-points): from 15 s (bands at 7 k-points) to 20 s (bands at 70 k-points) on 4 vCPUs (AMD EPYC), summing to 52 s.", "Our DFT code, HSE06 single point with band energies (8 atoms, 54 k-points, bands at 4 k-points): 70 s on 16 vCPUs (AMD EPYC).", "Our DFT code, r²SCAN single point with band energies (8 atoms, 108 k-points, bands at 4 k-points): 11 s on 4 vCPUs (AMD EPYC).", "Our DFT code, r²SCAN DFPT Γ-point phonons, permittivity and Born charges with their ground state (8 atoms, 105 k-points, further k-points of its own for the field's response): 35 s on 16 vCPUs (AMD EPYC).", "pydefect, finite-size charge corrections, 16 runs: 2 to 3 s each on 4 vCPUs (AMD EPYC), summing to 33 s.", "Its runs, timed or not, include those on the perfect crystal, and the semilocal search for the defect's structures."]}}